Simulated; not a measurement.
{"formula": "TaRuS4", "space_group": "Pmn2_1", "property": "relaxed structure and formation energy", "method": {"name": "r²SCAN+rVV10", "program": "dft", "known_error": "On layered crystals in our tests, it missed measured formation enthalpies by 0.08 eV per atom and volumes by 1.9% on average. Its competing phases and elements may have used any of our builds. Put on one zero, their energies agreed within 0.13 meV per atom in nine of ten, but about one magnetic run in fifty ended in another state."}, "notes": ["A learned potential took the relaxation's first steps, and DFT finished it. No distortion of lower symmetry was looked for, except any that an order of spins or orbitals brings, so the crystal may be unstable against one.", "The values with spin–orbit coupling rest on a further run, with no atom moved and the spins started along c. All the others leave it out.", "The hull is built from a list of measured and predicted phases of these elements, in the same method. Most of those were relaxed by a learned potential and then loosely by DFT, which in a few left the potential's cell as it was.", "In our tests the cohesive energies of 22 transition metals missed by 0.4 eV per atom on average, and a compound carries its elements' errors in proportion.", "A label such as Ru1 counts that element's sites, in the structure's order.", "The formation energy is relative to hcp Ru, bcc Ta and orthorhombic S₈.", "Our list of phases has no other structure of this formula, so none was compared.", "The magnetic orders were compared without spin–orbit coupling, which is strong on Ru, and can change which is lowest.", "r²SCAN+rVV10 can give a metal moments that are too large, or that the real one lacks, and can choose the wrong order."], "caution": "Some of these results are doubtful; see the notes after them.", "structure": {"cell": {"a": 3.359, "b": 11.455, "c": 11.801}, "sites": [["Ru", "2a", 0, 0.0408, 0], ["Ru", "2a", 0, 0.2394, 0.4883], ["Ta", "2a", 0, 0.5533, 0.9942], ["Ta", "2a", 0, 0.7519, 0.4947], ["S", "2a", 0, 0.0562, 0.3901], ["S", "2a", 0, 0.1913, 0.8578], ["S", "2a", 0, 0.356, 0.1079], ["S", "2a", 0, 0.3894, 0.6309], ["S", "2a", 0, 0.5544, 0.3822], ["S", "2a", 0, 0.7006, 0.8554], ["S", "2a", 0, 0.858, 0.0983], ["S", "2a", 0, 0.8997, 0.6334]], "relaxed_in": "r²SCAN+rVV10", "before_relaxation": {"source": "a guess, made by putting other elements into another crystal's structure, and relaxing or resizing it with learned potentials", "space_group": "Pmn2_1", "cell": {"a": 3.433, "b": 11.519, "c": 12.339}, "sites": [["Ru", "2a", 0, 0.0397, 0], ["Ru", "2a", 0, 0.2501, 0.4859], ["Ta", "2a", 0, 0.5466, 0.9938], ["Ta", "2a", 0, 0.7561, 0.4942], ["S", "2a", 0, 0.0629, 0.3985], ["S", "2a", 0, 0.1863, 0.8656], ["S", "2a", 0, 0.3494, 0.1037], ["S", "2a", 0, 0.3955, 0.6219], ["S", "2a", 0, 0.5598, 0.3849], ["S", "2a", 0, 0.6949, 0.8633], ["S", "2a", 0, 0.8525, 0.0873], ["S", "2a", 0, 0.9061, 0.6233]]}}, "values": {"formation_energy_eV_per_atom": -0.889, "energy_above_hull_meV_per_atom": 85, "cohesive_energy_eV_per_atom": 5.45, "band_gap_eV": 0.0, "states_at_fermi_level_per_eV_per_atom": 0.18, "unenhanced_sommerfeld_coefficient_mJ_per_K2_per_mol_of_atoms": 0.42, "density_g_per_cm3": 6.0, "volume_Å3_per_atom": 18.92, "magnetic_order": "antiferromagnetic", "kind_of_order_is_decided_in_this_method": false, "net_moment_μB_per_formula_unit": 0.0, "formation_energy_with_spin_orbit_eV_per_atom": -0.887, "band_gap_with_spin_orbit_eV": 0.0, "states_at_fermi_level_with_spin_orbit_per_eV_per_atom": 0.18, "dimensions_of_bonding": 2, "is_polar": true, "nearest_neighbours_Å": {"Ta–S": 2.35, "Ru–S": 2.39}, "neighbours": {"Ru1 and Ru2": "6 S at 2.39 to 2.41 Å and 2 Ta at 2.91 Å [RuS₆ octahedron, angles 82 to 105°]", "Ta1 and Ta2": "6 S at 2.35 to 2.63 Å and 2 Ru at 2.91 Å [TaS₆ octahedron, uneven bonds, angles 81 to 106°]", "S1 and S7": "3 Ru at 2.39 to 2.40 Å", "S2 and S4": "1 Ru at 2.40 to 2.41 Å and 2 Ta at 2.42 Å", "S3 and S5": "3 Ta at 2.47 to 2.63 Å", "S6 and S8": "1 Ta at 2.35 Å and 2 Ru at 2.40 Å"}, "shortest_distances_of_other_pairs_Å": {"Ru–Ru": 3.36, "Ta–Ta": 3.36}, "lowest_mixture_of_other_formulas": [{"formula": "RuS2", "space_group": "Pa-3", "share_of_atoms": 0.5, "formation_energy_eV_per_atom": -0.74, "structure_is_from": "the Materials Project"}, {"formula": "TaS2", "space_group": "P6_3/mmc", "share_of_atoms": 0.5, "formation_energy_eV_per_atom": -1.209, "structure_is_from": "the Materials Project"}], "energy_above_that_mixture_meV_per_atom": 85}, "notes_on_the_results": {"notes": ["The states at the Fermi level are averaged over about 0.1 eV. Its bands overlap so little that this average may be what gives it most of them, so they and the Sommerfeld coefficient are only rough.", "Through its 6 S, each Ru shares edges with 4 Ru and 2 Ta. Through its 6 S, each Ta shares edges with 2 Ru and 4 Ta.", "The strongest bonds, judged by their lengths, form layers, and the shortest contact between those is S–S at 3.43 Å.", "The magnetic order is undecided, since the lowest states are too close to rank with confidence.", "It has no gap, as the valence and conduction bands overlap, by at least 0.12 eV.", "With spin–orbit coupling it has no gap, as the valence and conduction bands overlap by at least 0.10 eV. Without it there is none, as they overlap by at least 0.12 eV. The two overlaps come from different k-points, so a change in them needn't all be the coupling's.", "Its bands, in r²SCAN+rVV10, touch or overlap only slightly, and that functional can close a real gap."]}, "run_times": {"relaxation_and_ground_state": ["The learned potential PET-MAD, first guess at the structure, which DFT may not use (24 atoms): 10 s on 4 vCPUs (Intel Xeon).", "r²SCAN+rVV10 single point, 19 runs: from 10 s (24 atoms, 99 k-points, light settings) to 82 s (48 atoms, 54 k-points, spin-polarised, light settings) on 16 vCPUs (AMD EPYC), summing to 11 min.", "r²SCAN+rVV10 relaxation, 5 runs (24 atoms, spin-polarised): from 58 s to 89 s (both of those: 180 k-points, 5 steps) on 16 vCPUs (AMD EPYC), summing to 6.3 min.", "r²SCAN+rVV10 single point with band energies, 3 runs (24 atoms, 180 k-points, spin-polarised): from 62 s (bands at 34 k-points) to 2.2 min (bands at 185 k-points) on 16 vCPUs (AMD EPYC), summing to 4.3 min.", "r²SCAN+rVV10 single point with density of states (24 atoms, 48 k-points, 384-point k-mesh for the density of states, spin-polarised): 74 s on 16 vCPUs (AMD EPYC).", "r²SCAN+rVV10+SOC single point with density of states (24 atoms, 48 k-points, 384-point k-mesh for the density of states): 18 min on 16 vCPUs (AMD EPYC).", "r²SCAN+rVV10+SOC single point with band energies (24 atoms, 48 k-points, bands at 20 k-points): 59 s on 16 vCPUs (AMD EPYC).", "Together these used 11 vCPU-hours."]}}